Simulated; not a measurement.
{"formula": "Cs3In2I7", "space_group": "I4/mmm", "property": "plasma frequency and Fermi velocity", "method": {"name": "r²SCAN+rVV10", "program": "The DFT code and BoltzTraP2 26.3.1", "known_error": "In our tests on 28 metals, its plasma frequencies missed the measured ones by 13% in the median and were mostly too high, most of all in the magnets Fe and FeSn, at 1.7 and 2.6 times the measured."}, "notes": ["BoltzTraP2 interpolated the bands from 106 irreducible k-points. The sums over the Fermi surface are at 300 K, without spin–orbit coupling. The plasma frequency is Drude's, unscreened. All electrons are taken to have one mean free path λ, which isn't calculated. Correlations that make electrons heavier are left out."], "caution": "Some of these results are doubtful; see the notes after them.", "structure": {"cell": {"a": 5.971, "c": 31.324}, "sites": [["Cs", "2a", 0, 0, 0], ["Cs", "4e", 0, 0, 0.1804], ["In", "4e", 0, 0, 0.3991], ["I", "2b", 0, 0, 0.5], ["I", "4e", 0, 0, 0.3014], ["I", "8g", 0, 0.5, 0.0961]], "relaxed_in": "r²SCAN+rVV10", "starting_structure": "a calculated one from the Alexandria database"}, "values": {"plasma_frequency_eV": 2.34, "rms_fermi_velocity_1e5_m_per_s": 7.95, "resistivity_times_mean_free_path_1e-16_ohm_m2": 72.1, "lowest_plasma_frequency_eV": 0.16, "highest_plasma_frequency_eV": 2.86, "resistivity_times_mean_free_path_along_best_axis_1e-16_ohm_m2": 48.2, "resistivity_times_mean_free_path_along_worst_axis_1e-16_ohm_m2": null}, "ground_state": {"method": "r²SCAN+rVV10", "program": "dft", "energy_above_hull_meV_per_atom": 25, "magnetic_order": "none"}, "notes_on_the_results": {"notes": ["The plasma frequency is 2.86 eV in the ab plane and 0.16 along c, with a root mean square of 2.34. On their own k-mesh, these sums have 0.15 states per eV and atom at the Fermi level.", "The resistivity times λ is 48.2 × 10⁻¹⁶ Ω m² in the ab plane and 13000 along c, with a harmonic mean of 72.1. A product of over 999 isn't given as a value, since it is only rough, and the k-mesh's noise can make it far too low.", "A plasma frequency under 0.2 eV may be mostly the k-mesh's noise.", "The remaining notes are on the crystal's structure and ground state.", "In our runs, under 1% of the halogen-rich crystals that began from a measured structure were metals without moments. So the real crystal may distort, split its valences or take moments, and have a gap, though HSE06 seldom opened one in such a metal's own structure."]}, "run_times": {"this_property": ["r²SCAN+rVV10 single point with band energies, 5 runs (12 atoms, 100 k-points): from 16 s (bands at 21 k-points) to 97 s (bands at 320 k-points) on 16 vCPUs (Intel Xeon), summing to 4.3 min.", "BoltzTraP2, band interpolation and Boltzmann transport, 3 runs (12 atoms, 2 bands): from 4 s (60 irreducible k-points) to 5 s (106 irreducible k-points) on 4 vCPUs (Intel Xeon), summing to 14 s.", "Together these used 69 vCPU-minutes."]}}